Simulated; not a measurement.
{"series": "dissociative adsorption, as the cover of the other sites changes (reaction: AsH₃(g) → AsH₂* + H*; crystal: Si; face: (001)-2×1; at the two atoms of one dimer (bare Si and bare Si))", "what_changes": "the cover of the other sites", "about": "These values are gathered from the members' own records, and the series may have further members that aren't given here. A pair of members is compared in the methods that have both. The methods disagree on it if two put it in opposite orders, each by more than any stated margin, and it's otherwise too close to tell if one is within that margin. Signs are counted likewise. A percentage is null where the mean size is within the margin. Agreement between methods doesn't show that they're right.", "quantities": [{"quantity": "the barrier from the lowest earlier minimum on the surface to the saddle, in eV", "methods_and_checks": [{"for": ["Br", "Cl", "H"], "about": "Plane-wave PAW DFT on slabs in the DFT code, with no zero-point terms. A learned potential proposed the structures, r²SCAN+rVV10 converged them, and any other method is a single point on those. This sort of step missed our check against measurements. Against 3 measured activation energies of hydrides' and HCl's sticking on Si(001) and Ge(001), with zero-point terms added and the lowest of our mechanisms for each, r²SCAN+rVV10 was off by 0.33 eV on average (98% of their mean size), and too low in each. On the same structures the error was 0.26 eV (77%) in HSE06-D3(BJ), 0.21 eV (62%) in rev-vdW-DF2, 0.19 eV (57%) in RPBE. An apparent activation energy of sticking is only a rough measure of the saddle's energy from the gas. RPBE has no dispersion term, so can put a state that dispersion binds, as it does a large adsorbed molecule, far too high. The methods' agreement is therefore also counted without it. A value “on a cluster” is a hybrid's on the slab, corrected to the named method on a cluster that is cut from it, and so isn't independent of that hybrid's."}, {"for": ["none"], "about": "Plane-wave PAW DFT on slabs in the DFT code, with no zero-point terms. A learned potential proposed the structures, r²SCAN+rVV10 converged them, and any other method is a single point on those. This sort of step missed our check against measurements. Against 3 measured activation energies of hydrides' and HCl's sticking on Si(001) and Ge(001), with zero-point terms added and the lowest of our mechanisms for each, r²SCAN+rVV10 was off by 0.33 eV on average (98% of their mean size), and too low in each. On the same structures the error was 0.26 eV (77%) in HSE06-D3(BJ), 0.21 eV (62%) in rev-vdW-DF2, 0.19 eV (57%) in RPBE. An apparent activation energy of sticking is only a rough measure of the saddle's energy from the gas. RPBE has no dispersion term, so can put a state that dispersion binds, as it does a large adsorbed molecule, far too high. The methods' agreement is therefore also counted without it."}], "members": [{"member": "Br", "r²SCAN+rVV10": 0.51, "CCSD(T) on a cluster": 0.69, "HSE06-D3(BJ)": 0.57, "rev-vdW-DF2": 0.49, "RPBE": 0.48, "ωB97M-V on a cluster": 0.8}, {"member": "Cl", "r²SCAN+rVV10": 0.53, "CCSD(T) on a cluster": 0.72, "HSE06-D3(BJ)": 0.59, "rev-vdW-DF2": 0.52, "RPBE": 0.5, "ωB97M-V on a cluster": 0.82}, {"member": "H", "r²SCAN+rVV10": 0.47, "CCSD(T) on a cluster": 0.64, "HSE06-D3(BJ)": 0.52, "rev-vdW-DF2": 0.46, "RPBE": 0.45, "ωB97M-V on a cluster": 0.73}, {"member": "none", "r²SCAN+rVV10": 0.58, "HSE06-D3(BJ)": 0.65, "rev-vdW-DF2": 0.56, "RPBE": 0.53}], "agreement": {"margin": 0.03, "all methods but CCSD(T) on a cluster and RPBE and ωB97M-V on a cluster": {"on_each_member's_sign": {"agree": 4, "disagree": 0}, "on_each_pair's_order": {"agree": 4, "disagree": 0, "too_close_to_tell": 2}}, "all methods": {"on_each_member's_sign": {"agree": 4, "disagree": 0}, "on_each_pair's_order": {"agree": 3, "disagree": 0, "too_close_to_tell": 3}}, "HSE06-D3(BJ) against r²SCAN+rVV10": {"on_each_member's_sign": {"agree": 4, "disagree": 0}, "on_each_pair's_order": {"agree": 5, "disagree": 0, "too_close_to_tell": 1}, "mean_difference": 0.06, "mean_absolute_difference_as_percent_of_the_mean_size": 11.5, "mean_absolute_difference_in_changes_between_members_as_percent_of_their_mean_size": 17.1}, "rev-vdW-DF2 against r²SCAN+rVV10": {"on_each_member's_sign": {"agree": 4, "disagree": 0}, "on_each_pair's_order": {"agree": 4, "disagree": 0, "too_close_to_tell": 2}, "mean_difference": -0.015, "mean_absolute_difference_as_percent_of_the_mean_size": 2.9, "mean_absolute_difference_in_changes_between_members_as_percent_of_their_mean_size": 11.4}, "RPBE against r²SCAN+rVV10": {"on_each_member's_sign": {"agree": 4, "disagree": 0}, "on_each_pair's_order": {"agree": 3, "disagree": 0, "too_close_to_tell": 3}, "mean_difference": -0.0325, "mean_absolute_difference_as_percent_of_the_mean_size": 6.2, "mean_absolute_difference_in_changes_between_members_as_percent_of_their_mean_size": 25.7}, "CCSD(T) on a cluster against r²SCAN+rVV10": {"on_each_member's_sign": {"agree": 3, "disagree": 0}, "on_each_pair's_order": {"agree": 2, "disagree": 0, "too_close_to_tell": 1}, "mean_difference": 0.18, "mean_absolute_difference_as_percent_of_the_mean_size": 35.8, "mean_absolute_difference_in_changes_between_members_as_percent_of_their_mean_size": 33.3}, "ωB97M-V on a cluster against r²SCAN+rVV10": {"on_each_member's_sign": {"agree": 3, "disagree": 0}, "on_each_pair's_order": {"agree": 2, "disagree": 0, "too_close_to_tell": 1}, "mean_difference": 0.28, "mean_absolute_difference_as_percent_of_the_mean_size": 55.6, "mean_absolute_difference_in_changes_between_members_as_percent_of_their_mean_size": 50.0}}}, {"quantity": "the largest rise on the whole way from the reactants to the products, any desorption included, in eV", "methods_and_checks": [{"for": ["Br", "Cl", "H"], "about": "Plane-wave PAW DFT on slabs in the DFT code, with no zero-point terms. A learned potential proposed the structures, r²SCAN+rVV10 converged them, and any other method is a single point on those. This sort of step missed our check against measurements. Against 3 measured activation energies of hydrides' and HCl's sticking on Si(001) and Ge(001), with zero-point terms added and the lowest of our mechanisms for each, r²SCAN+rVV10 was off by 0.33 eV on average (98% of their mean size), and too low in each. On the same structures the error was 0.26 eV (77%) in HSE06-D3(BJ), 0.21 eV (62%) in rev-vdW-DF2, 0.19 eV (57%) in RPBE. An apparent activation energy of sticking is only a rough measure of the saddle's energy from the gas. RPBE has no dispersion term, so can put a state that dispersion binds, as it does a large adsorbed molecule, far too high. The methods' agreement is therefore also counted without it. A value “on a cluster” is a hybrid's on the slab, corrected to the named method on a cluster that is cut from it, and so isn't independent of that hybrid's."}, {"for": ["none"], "about": "Plane-wave PAW DFT on slabs in the DFT code, with no zero-point terms. A learned potential proposed the structures, r²SCAN+rVV10 converged them, and any other method is a single point on those. This sort of step missed our check against measurements. Against 3 measured activation energies of hydrides' and HCl's sticking on Si(001) and Ge(001), with zero-point terms added and the lowest of our mechanisms for each, r²SCAN+rVV10 was off by 0.33 eV on average (98% of their mean size), and too low in each. On the same structures the error was 0.26 eV (77%) in HSE06-D3(BJ), 0.21 eV (62%) in rev-vdW-DF2, 0.19 eV (57%) in RPBE. An apparent activation energy of sticking is only a rough measure of the saddle's energy from the gas. RPBE has no dispersion term, so can put a state that dispersion binds, as it does a large adsorbed molecule, far too high. The methods' agreement is therefore also counted without it."}], "members": [{"member": "Br", "r²SCAN+rVV10": 0.51, "CCSD(T) on a cluster": 0.69, "HSE06-D3(BJ)": 0.57, "rev-vdW-DF2": 0.49, "RPBE": 0.48, "ωB97M-V on a cluster": 0.8}, {"member": "Cl", "r²SCAN+rVV10": 0.53, "CCSD(T) on a cluster": 0.72, "HSE06-D3(BJ)": 0.59, "rev-vdW-DF2": 0.52, "RPBE": 0.5, "ωB97M-V on a cluster": 0.82}, {"member": "H", "r²SCAN+rVV10": 0.47, "CCSD(T) on a cluster": 0.64, "HSE06-D3(BJ)": 0.52, "rev-vdW-DF2": 0.46, "RPBE": 0.45, "ωB97M-V on a cluster": 0.73}, {"member": "none", "r²SCAN+rVV10": 0.58, "HSE06-D3(BJ)": 0.65, "rev-vdW-DF2": 0.56, "RPBE": 0.53}], "agreement": {"margin": 0.03, "all methods but CCSD(T) on a cluster and RPBE and ωB97M-V on a cluster": {"on_each_member's_sign": {"agree": 4, "disagree": 0}, "on_each_pair's_order": {"agree": 4, "disagree": 0, "too_close_to_tell": 2}}, "all methods": {"on_each_member's_sign": {"agree": 4, "disagree": 0}, "on_each_pair's_order": {"agree": 3, "disagree": 0, "too_close_to_tell": 3}}, "HSE06-D3(BJ) against r²SCAN+rVV10": {"on_each_member's_sign": {"agree": 4, "disagree": 0}, "on_each_pair's_order": {"agree": 5, "disagree": 0, "too_close_to_tell": 1}, "mean_difference": 0.06, "mean_absolute_difference_as_percent_of_the_mean_size": 11.5, "mean_absolute_difference_in_changes_between_members_as_percent_of_their_mean_size": 17.1}, "rev-vdW-DF2 against r²SCAN+rVV10": {"on_each_member's_sign": {"agree": 4, "disagree": 0}, "on_each_pair's_order": {"agree": 4, "disagree": 0, "too_close_to_tell": 2}, "mean_difference": -0.015, "mean_absolute_difference_as_percent_of_the_mean_size": 2.9, "mean_absolute_difference_in_changes_between_members_as_percent_of_their_mean_size": 11.4}, "RPBE against r²SCAN+rVV10": {"on_each_member's_sign": {"agree": 4, "disagree": 0}, "on_each_pair's_order": {"agree": 3, "disagree": 0, "too_close_to_tell": 3}, "mean_difference": -0.0325, "mean_absolute_difference_as_percent_of_the_mean_size": 6.2, "mean_absolute_difference_in_changes_between_members_as_percent_of_their_mean_size": 25.7}, "CCSD(T) on a cluster against r²SCAN+rVV10": {"on_each_member's_sign": {"agree": 3, "disagree": 0}, "on_each_pair's_order": {"agree": 2, "disagree": 0, "too_close_to_tell": 1}, "mean_difference": 0.18, "mean_absolute_difference_as_percent_of_the_mean_size": 35.8, "mean_absolute_difference_in_changes_between_members_as_percent_of_their_mean_size": 33.3}, "ωB97M-V on a cluster against r²SCAN+rVV10": {"on_each_member's_sign": {"agree": 3, "disagree": 0}, "on_each_pair's_order": {"agree": 2, "disagree": 0, "too_close_to_tell": 1}, "mean_difference": 0.28, "mean_absolute_difference_as_percent_of_the_mean_size": 55.6, "mean_absolute_difference_in_changes_between_members_as_percent_of_their_mean_size": 50.0}}}, {"quantity": "the saddle's energy from the gas, in eV", "methods_and_checks": [{"for": ["Br", "Cl", "H"], "about": "Plane-wave PAW DFT on slabs in the DFT code, with no zero-point terms. A learned potential proposed the structures, r²SCAN+rVV10 converged them, and any other method is a single point on those. This sort of step missed our check against measurements. Against 3 measured activation energies of hydrides' and HCl's sticking on Si(001) and Ge(001), with zero-point terms added and the lowest of our mechanisms for each, r²SCAN+rVV10 was off by 0.33 eV on average (98% of their mean size), and too low in each. On the same structures the error was 0.26 eV (77%) in HSE06-D3(BJ), 0.21 eV (62%) in rev-vdW-DF2, 0.19 eV (57%) in RPBE. An apparent activation energy of sticking is only a rough measure of the saddle's energy from the gas. RPBE has no dispersion term, so can put a state that dispersion binds, as it does a large adsorbed molecule, far too high. The methods' agreement is therefore also counted without it. A value “on a cluster” is a hybrid's on the slab, corrected to the named method on a cluster that is cut from it, and so isn't independent of that hybrid's."}, {"for": ["none"], "about": "Plane-wave PAW DFT on slabs in the DFT code, with no zero-point terms. A learned potential proposed the structures, r²SCAN+rVV10 converged them, and any other method is a single point on those. This sort of step missed our check against measurements. Against 3 measured activation energies of hydrides' and HCl's sticking on Si(001) and Ge(001), with zero-point terms added and the lowest of our mechanisms for each, r²SCAN+rVV10 was off by 0.33 eV on average (98% of their mean size), and too low in each. On the same structures the error was 0.26 eV (77%) in HSE06-D3(BJ), 0.21 eV (62%) in rev-vdW-DF2, 0.19 eV (57%) in RPBE. An apparent activation energy of sticking is only a rough measure of the saddle's energy from the gas. RPBE has no dispersion term, so can put a state that dispersion binds, as it does a large adsorbed molecule, far too high. The methods' agreement is therefore also counted without it."}], "members": [{"member": "Br", "r²SCAN+rVV10": -0.65, "CCSD(T) on a cluster": -0.51, "HSE06-D3(BJ)": -0.82, "rev-vdW-DF2": -0.53, "RPBE": 0.07, "ωB97M-V on a cluster": -0.47}, {"member": "Cl", "r²SCAN+rVV10": -0.64, "CCSD(T) on a cluster": -0.49, "HSE06-D3(BJ)": -0.8, "rev-vdW-DF2": -0.53, "RPBE": -0.01, "ωB97M-V on a cluster": -0.45}, {"member": "H", "r²SCAN+rVV10": -0.34, "CCSD(T) on a cluster": -0.17, "HSE06-D3(BJ)": -0.48, "rev-vdW-DF2": -0.25, "RPBE": 0.14, "ωB97M-V on a cluster": -0.16}, {"member": "none", "r²SCAN+rVV10": -0.43, "HSE06-D3(BJ)": -0.55, "rev-vdW-DF2": -0.3, "RPBE": 0.1}], "agreement": {"margin": 0.03, "all methods but CCSD(T) on a cluster and RPBE and ωB97M-V on a cluster": {"on_each_member's_sign": {"agree": 4, "disagree": 0}, "on_each_pair's_order": {"agree": 5, "disagree": 0, "too_close_to_tell": 1}}, "all methods": {"on_each_member's_sign": {"agree": 0, "disagree": 3, "too_close_to_tell": 1}, "on_each_pair's_order": {"agree": 4, "disagree": 0, "too_close_to_tell": 2}}, "HSE06-D3(BJ) against r²SCAN+rVV10": {"on_each_member's_sign": {"agree": 4, "disagree": 0}, "on_each_pair's_order": {"agree": 5, "disagree": 0, "too_close_to_tell": 1}, "mean_difference": -0.147, "mean_absolute_difference_as_percent_of_the_mean_size": 28.6, "mean_absolute_difference_in_changes_between_members_as_percent_of_their_mean_size": 14.9}, "rev-vdW-DF2 against r²SCAN+rVV10": {"on_each_member's_sign": {"agree": 4, "disagree": 0}, "on_each_pair's_order": {"agree": 5, "disagree": 0, "too_close_to_tell": 1}, "mean_difference": 0.113, "mean_absolute_difference_as_percent_of_the_mean_size": 21.8, "mean_absolute_difference_in_changes_between_members_as_percent_of_their_mean_size": 11.4}, "RPBE against r²SCAN+rVV10": {"on_each_member's_sign": {"agree": 0, "disagree": 3, "too_close_to_tell": 1}, "on_each_pair's_order": {"agree": 4, "disagree": 0, "too_close_to_tell": 2}, "mean_difference": 0.59, "mean_absolute_difference_as_percent_of_the_mean_size": 114.6, "mean_absolute_difference_in_changes_between_members_as_percent_of_their_mean_size": 71.9}, "CCSD(T) on a cluster against r²SCAN+rVV10": {"on_each_member's_sign": {"agree": 3, "disagree": 0}, "on_each_pair's_order": {"agree": 2, "disagree": 0, "too_close_to_tell": 1}, "mean_difference": 0.153, "mean_absolute_difference_as_percent_of_the_mean_size": 28.2, "mean_absolute_difference_in_changes_between_members_as_percent_of_their_mean_size": 9.7}, "ωB97M-V on a cluster against r²SCAN+rVV10": {"on_each_member's_sign": {"agree": 3, "disagree": 0}, "on_each_pair's_order": {"agree": 2, "disagree": 0, "too_close_to_tell": 1}, "mean_difference": 0.183, "mean_absolute_difference_as_percent_of_the_mean_size": 33.7, "mean_absolute_difference_in_changes_between_members_as_percent_of_their_mean_size": 3.2}}}, {"quantity": "the adsorption energy, in eV", "methods_and_checks": [{"for": ["Br", "Cl", "H"], "about": "Plane-wave PAW DFT on slabs in the DFT code, with no zero-point terms. A learned potential proposed the structures, r²SCAN+rVV10 converged them, and any other method is a single point on those. This sort of step missed our check against measurements. Against 3 measured activation energies of hydrides' and HCl's sticking on Si(001) and Ge(001), with zero-point terms added and the lowest of our mechanisms for each, r²SCAN+rVV10 was off by 0.33 eV on average (98% of their mean size), and too low in each. On the same structures the error was 0.26 eV (77%) in HSE06-D3(BJ), 0.21 eV (62%) in rev-vdW-DF2, 0.19 eV (57%) in RPBE. An apparent activation energy of sticking is only a rough measure of the saddle's energy from the gas. RPBE has no dispersion term, so can put a state that dispersion binds, as it does a large adsorbed molecule, far too high. The methods' agreement is therefore also counted without it. A value “on a cluster” is a hybrid's on the slab, corrected to the named method on a cluster that is cut from it, and so isn't independent of that hybrid's."}, {"for": ["none"], "about": "Plane-wave PAW DFT on slabs in the DFT code, with no zero-point terms. A learned potential proposed the structures, r²SCAN+rVV10 converged them, and any other method is a single point on those. This sort of step missed our check against measurements. Against 3 measured activation energies of hydrides' and HCl's sticking on Si(001) and Ge(001), with zero-point terms added and the lowest of our mechanisms for each, r²SCAN+rVV10 was off by 0.33 eV on average (98% of their mean size), and too low in each. On the same structures the error was 0.26 eV (77%) in HSE06-D3(BJ), 0.21 eV (62%) in rev-vdW-DF2, 0.19 eV (57%) in RPBE. An apparent activation energy of sticking is only a rough measure of the saddle's energy from the gas. RPBE has no dispersion term, so can put a state that dispersion binds, as it does a large adsorbed molecule, far too high. The methods' agreement is therefore also counted without it."}], "members": [{"member": "Br", "r²SCAN+rVV10": -1.16, "CCSD(T) on a cluster": -1.21, "HSE06-D3(BJ)": -1.39, "rev-vdW-DF2": -1.01, "RPBE": -0.42, "ωB97M-V on a cluster": -1.26}, {"member": "Cl", "r²SCAN+rVV10": -1.17, "CCSD(T) on a cluster": -1.21, "HSE06-D3(BJ)": -1.39, "rev-vdW-DF2": -1.05, "RPBE": -0.5, "ωB97M-V on a cluster": -1.27}, {"member": "H", "r²SCAN+rVV10": -0.81, "CCSD(T) on a cluster": -0.8, "HSE06-D3(BJ)": -1.0, "rev-vdW-DF2": -0.7, "RPBE": -0.31, "ωB97M-V on a cluster": -0.89}, {"member": "none", "r²SCAN+rVV10": -1.01, "HSE06-D3(BJ)": -1.2, "rev-vdW-DF2": -0.85, "RPBE": -0.43}], "agreement": {"margin": 0.03, "all methods but CCSD(T) on a cluster and RPBE and ωB97M-V on a cluster": {"on_each_member's_sign": {"agree": 4, "disagree": 0}, "on_each_pair's_order": {"agree": 5, "disagree": 0, "too_close_to_tell": 1}}, "all methods": {"on_each_member's_sign": {"agree": 4, "disagree": 0}, "on_each_pair's_order": {"agree": 4, "disagree": 0, "too_close_to_tell": 2}}, "HSE06-D3(BJ) against r²SCAN+rVV10": {"on_each_member's_sign": {"agree": 4, "disagree": 0}, "on_each_pair's_order": {"agree": 5, "disagree": 0, "too_close_to_tell": 1}, "mean_difference": -0.207, "mean_absolute_difference_as_percent_of_the_mean_size": 20.0, "mean_absolute_difference_in_changes_between_members_as_percent_of_their_mean_size": 12.2}, "rev-vdW-DF2 against r²SCAN+rVV10": {"on_each_member's_sign": {"agree": 4, "disagree": 0}, "on_each_pair's_order": {"agree": 5, "disagree": 0, "too_close_to_tell": 1}, "mean_difference": 0.135, "mean_absolute_difference_as_percent_of_the_mean_size": 13.0, "mean_absolute_difference_in_changes_between_members_as_percent_of_their_mean_size": 14.6}, "RPBE against r²SCAN+rVV10": {"on_each_member's_sign": {"agree": 4, "disagree": 0}, "on_each_pair's_order": {"agree": 4, "disagree": 0, "too_close_to_tell": 2}, "mean_difference": 0.623, "mean_absolute_difference_as_percent_of_the_mean_size": 60.0, "mean_absolute_difference_in_changes_between_members_as_percent_of_their_mean_size": 65.9}, "CCSD(T) on a cluster against r²SCAN+rVV10": {"on_each_member's_sign": {"agree": 3, "disagree": 0}, "on_each_pair's_order": {"agree": 2, "disagree": 0, "too_close_to_tell": 1}, "mean_difference": -0.0267, "mean_absolute_difference_as_percent_of_the_mean_size": 3.2, "mean_absolute_difference_in_changes_between_members_as_percent_of_their_mean_size": 16.7}, "ωB97M-V on a cluster against r²SCAN+rVV10": {"on_each_member's_sign": {"agree": 3, "disagree": 0}, "on_each_pair's_order": {"agree": 2, "disagree": 0, "too_close_to_tell": 1}, "mean_difference": -0.0933, "mean_absolute_difference_as_percent_of_the_mean_size": 8.9, "mean_absolute_difference_in_changes_between_members_as_percent_of_their_mean_size": 5.6}}}, {"quantity": "the reaction energy, in eV", "methods_and_checks": [{"for": ["Br", "Cl", "H"], "about": "Plane-wave PAW DFT on slabs in the DFT code, with no zero-point terms. A learned potential proposed the structures, r²SCAN+rVV10 converged them, and any other method is a single point on those. This sort of step missed our check against measurements. Against 3 measured activation energies of hydrides' and HCl's sticking on Si(001) and Ge(001), with zero-point terms added and the lowest of our mechanisms for each, r²SCAN+rVV10 was off by 0.33 eV on average (98% of their mean size), and too low in each. On the same structures the error was 0.26 eV (77%) in HSE06-D3(BJ), 0.21 eV (62%) in rev-vdW-DF2, 0.19 eV (57%) in RPBE. An apparent activation energy of sticking is only a rough measure of the saddle's energy from the gas. RPBE has no dispersion term, so can put a state that dispersion binds, as it does a large adsorbed molecule, far too high. The methods' agreement is therefore also counted without it. A value “on a cluster” is a hybrid's on the slab, corrected to the named method on a cluster that is cut from it, and so isn't independent of that hybrid's."}, {"for": ["none"], "about": "Plane-wave PAW DFT on slabs in the DFT code, with no zero-point terms. A learned potential proposed the structures, r²SCAN+rVV10 converged them, and any other method is a single point on those. This sort of step missed our check against measurements. Against 3 measured activation energies of hydrides' and HCl's sticking on Si(001) and Ge(001), with zero-point terms added and the lowest of our mechanisms for each, r²SCAN+rVV10 was off by 0.33 eV on average (98% of their mean size), and too low in each. On the same structures the error was 0.26 eV (77%) in HSE06-D3(BJ), 0.21 eV (62%) in rev-vdW-DF2, 0.19 eV (57%) in RPBE. An apparent activation energy of sticking is only a rough measure of the saddle's energy from the gas. RPBE has no dispersion term, so can put a state that dispersion binds, as it does a large adsorbed molecule, far too high. The methods' agreement is therefore also counted without it."}], "members": [{"member": "Br", "r²SCAN+rVV10": -2.62, "CCSD(T) on a cluster": -2.67, "HSE06-D3(BJ)": -2.74, "rev-vdW-DF2": -2.38, "RPBE": -1.79, "ωB97M-V on a cluster": -2.71}, {"member": "Cl", "r²SCAN+rVV10": -2.67, "CCSD(T) on a cluster": -2.69, "HSE06-D3(BJ)": -2.76, "rev-vdW-DF2": -2.43, "RPBE": -1.91, "ωB97M-V on a cluster": -2.74}, {"member": "H", "r²SCAN+rVV10": -2.63, "CCSD(T) on a cluster": -2.64, "HSE06-D3(BJ)": -2.72, "rev-vdW-DF2": -2.41, "RPBE": -2.02, "ωB97M-V on a cluster": -2.71}, {"member": "none", "r²SCAN+rVV10": -2.53, "HSE06-D3(BJ)": -2.6, "rev-vdW-DF2": -2.29, "RPBE": -1.87}], "agreement": {"margin": 0.03, "all methods but CCSD(T) on a cluster and RPBE and ωB97M-V on a cluster": {"on_each_member's_sign": {"agree": 4, "disagree": 0}, "on_each_pair's_order": {"agree": 3, "disagree": 0, "too_close_to_tell": 3}}, "all methods": {"on_each_member's_sign": {"agree": 4, "disagree": 0}, "on_each_pair's_order": {"agree": 2, "disagree": 2, "too_close_to_tell": 2}}, "HSE06-D3(BJ) against r²SCAN+rVV10": {"on_each_member's_sign": {"agree": 4, "disagree": 0}, "on_each_pair's_order": {"agree": 4, "disagree": 0, "too_close_to_tell": 2}, "mean_difference": -0.0925, "mean_absolute_difference_as_percent_of_the_mean_size": 3.5, "mean_absolute_difference_in_changes_between_members_as_percent_of_their_mean_size": 34.9}, "rev-vdW-DF2 against r²SCAN+rVV10": {"on_each_member's_sign": {"agree": 4, "disagree": 0}, "on_each_pair's_order": {"agree": 4, "disagree": 0, "too_close_to_tell": 2}, "mean_difference": 0.235, "mean_absolute_difference_as_percent_of_the_mean_size": 9.0, "mean_absolute_difference_in_changes_between_members_as_percent_of_their_mean_size": 14.0}, "RPBE against r²SCAN+rVV10": {"on_each_member's_sign": {"agree": 4, "disagree": 0}, "on_each_pair's_order": {"agree": 3, "disagree": 2, "too_close_to_tell": 1}, "mean_difference": 0.715, "mean_absolute_difference_as_percent_of_the_mean_size": 27.4, "mean_absolute_difference_in_changes_between_members_as_percent_of_their_mean_size": 176.7}, "CCSD(T) on a cluster against r²SCAN+rVV10": {"on_each_member's_sign": {"agree": 3, "disagree": 0}, "on_each_pair's_order": {"agree": 1, "disagree": 0, "too_close_to_tell": 2}, "mean_difference": -0.0267, "mean_absolute_difference_as_percent_of_the_mean_size": 1.0, "mean_absolute_difference_in_changes_between_members_as_percent_of_their_mean_size": 80.0}, "ωB97M-V on a cluster against r²SCAN+rVV10": {"on_each_member's_sign": {"agree": 3, "disagree": 0}, "on_each_pair's_order": {"agree": 0, "disagree": 0, "too_close_to_tell": 3}, "mean_difference": -0.08, "mean_absolute_difference_as_percent_of_the_mean_size": 3.0, "mean_absolute_difference_in_changes_between_members_as_percent_of_their_mean_size": 40.0}}}]}